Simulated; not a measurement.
{"step": "Ta((CH3)3CNH)(NH2)* + H* → Ta(NH2)* + (CH3)3CNH2*", "face": "ε-TaN(10-11)", "about": "Part of a network of reactions for the thermal atomic layer deposition of TaN on itself. The slab was cut from the crystal at rev-vdW-DF2's lattice (a = 5.210, c = 2.913 Å), and is 9.2 Å thick, with its lowest 58% of atoms held and N outermost. In rev-vdW-DF2 it had the lowest surface energy of 12 endings with the film's own formula, of 4 low-index faces that aren't polar, each in its smallest cell. In rev-vdW-DF2's tests of this slab with Cl, CO and an adatom, a finer k-mesh than the energies' moved an energy of adsorption by up to 0.02 eV (0.7%), a wider cell (where the site was the same) by 0.006 eV (0.3%), and more held layers by 0.03 eV (1.1%), where the percentages are of those energies' mean size. Vibrations are taken on a rigid slab, so by the reduced mass the stretch of a bond to one of its N, other than H's, can be a quarter or more too low. The film is taken to be this form of the crystal, though it may grow in another, or be amorphous.", "method": "Plane-wave PAW DFT in our DFT code. rev-vdW-DF2 made the structures and vibrations, from starts that learned potentials proposed, and r²SCAN+rVV10, optB88-vdW and RPBE are single points on those structures. optB88-vdW is close kin to rev-vdW-DF2, so their agreement shows little, and RPBE has no dispersion, so it binds large fragments too weakly. A star marks what is adsorbed. Each fragment is alone in its cell on a clean face, where a film that grows is crowded and rough. Energies are electronic, with no zero-point energy unless they say so. The slab is Ta48N48, with its lowest 56 atoms held, in a cell of 1.12 nm² by 27.5 Å, with a dipole correction. Its k-mesh is 2×2 shifted for structures and 3×3 shifted for energies, which are extrapolated from a Gaussian smearing of 0.2 eV. Each energy had a search for lower electronic states. rev-vdW-DF2's also tested for a magnet, and the other methods have spin only where it found one. Wavenumbers are with the slab held still, so by the reduced mass the stretch of a bond to one of its atoms is too low, by up to about half where that atom is much the lighter. Reactants and products are each at their lowest found, and apart, from runs that aren't among those timed here. Atoms count as bonded within 1.22 times the sum of their covalent radii plus 0.1 Å, and hollows of different stacking aren't told apart.", "search": "The learned potential PET-MAD began 36 scans and 80 guesses with the bonds half made, and refined the lowest, which it also tried at 24 other places. Another learned potential climbed from 32 copies of the lowest tops. DFT tried 1 of the lowest paths, and a lower one may exist. Moves between sites and conformers are taken to be faster than the step. One calculator jumped between all these structures, which is the likely cause of any warning on its trajectory's energy.", "known_errors": ["Against 15 barriers of small molecules on Ru, Rh, Ir and NiAl, derived from measurements (three are those of functionals that match molecular beams, one of them RPBE), the mean absolute error was 0.41 eV (46% of the mean size) in rev-vdW-DF2, 0.50 (55%) in r²SCAN+rVV10, 0.35 (39%) in optB88-vdW and 0.16 (18%) in RPBE. On average rev-vdW-DF2 put the 7 from the gas 0.56 eV (77%) too low, the 5 splittings on the surface 0.29 eV (31%) too low and the 3 recombinations 0.28 eV (22%) too high. In rev-vdW-DF2, 29 differences between them of over 0.2 eV (0.87 on average) were 58% off, and 86% had the right sign. So rev-vdW-DF2 missed our pass mark (0.2 eV and 25%, with differences under 50% off and 85% right in sign). RPBE met it. Trends between faces are barely tested. No measured case had a halogen, a precursor or a large ligand, or was on Mo or a silicide.", "In all 26 whole reactions that were checked against tabulated enthalpies (of metal halides, carbonyls and RuO₄), all four methods put the way from the gaseous precursor to the film too far uphill, by a mean 1.6 to 1.9 eV a molecule (47% to 57% of the mean size). Their spread doesn't show this error, and how it's shared among the steps is unknown.", "A random 162 steps were searched again on PET-MAD alone, about three times as hard and from another seed. In rev-vdW-DF2 its top was over 0.1 eV lower (about 14% of a typical barrier) in 24, and that much higher in 11. Only 10 of the lower ones were converged saddles that lead to the products, and those were at most 0.5 eV lower.", "As a test of the program alone, VASP made r²SCAN+rVV10 single points on the same structures for 1099 steps of smaller fragments without spin. Its barriers differed from our DFT code's by a mean 0.004 eV (0.6% of their mean size), and by at most 0.03."], "outcome": "The top is a saddle that was converged on DFT's forces, with a negative curvature along its mode. DFT relaxations from its two sides gave the structures before and after it. Those could stop at 0.05 eV/Å, so either may be a shelf and no true minimum.", "top_above_the_reactants_eV": {"rev-vdW-DF2": 2.21, "r²SCAN+rVV10": 2.34, "optB88-vdW": 2.21, "RPBE": 2.05, "range": "0.29 eV, 13% of their mean size (0.13 eV without RPBE)"}, "reaction_energy_eV": {"rev-vdW-DF2": 1.14, "r²SCAN+rVV10": 1.18, "optB88-vdW": 1.18, "RPBE": 0.91, "range": "0.27 eV, 24% of their mean size (0.04 eV without RPBE)", "signs": "agree"}, "rates": {"about": "By transition-state theory, at kT/h over the highest in free energy of the top and the two sides, with no tunnelling, diffusion or count of equivalent paths. Where two fragments meet, a constant is per site, and is to be multiplied by both coverages. The adsorbate's atoms vibrate harmonically on a rigid slab, with imaginary modes and those under 50 cm⁻¹ raised to that, which understates the entropy of what is loosely bound.", "°C": [200, 300, 400], "forward": {"rev-vdW-DF2_zero_point_change_to_the_top_eV": -0.04, "rev-vdW-DF2_prefactor_over_the_top_at_300_°C_per_s": "4.0e+13", "log10_rate_constant_per_s": {"rev-vdW-DF2": [-9.5, -5.4, -2.5], "r²SCAN+rVV10": [-11.0, -6.6, -3.6], "optB88-vdW": [-9.6, -5.5, -2.6], "RPBE": [-7.8, -4.0, -1.3], "range": [3.2, 2.6, 2.3], "range_without_RPBE": [1.5, 1.2, 1.1]}}, "backward": {"rev-vdW-DF2_zero_point_change_to_the_top_eV": -0.2, "rev-vdW-DF2_prefactor_over_the_top_at_300_°C_per_s": "4.8e+12", "log10_rate_constant_per_s": {"rev-vdW-DF2": [3.4, 5.0, 6.2], "r²SCAN+rVV10": [2.4, 4.2, 5.5], "optB88-vdW": [3.8, 5.4, 6.5], "RPBE": [2.6, 4.4, 5.7], "range": [1.4, 1.2, 1.0], "range_without_RPBE": [1.4, 1.2, 1.0]}}}, "in_rev-vdW-DF2": {"apart": {"Ta((CH3)3CNH)(NH2)*": "Ta to 1 N and 4 Ta; N to 1 Ta (×2)", "H*": "H to 2 Ta", "Ta(NH2)*": "Ta to 2 N and 4 Ta; N to 1 Ta", "(CH3)3CNH2*": "N to 1 Ta"}, "along_the_path": {"before": {"eV_against_the_top_on_the_structures_mesh": -1.92, "parting_Ta1–N15_Å": 2.25, "forming_N15–H20_Å": 2.45, "bonded": "Ta to 1 N and 4 Ta; N to 1 Ta (×2); H to 1 Ta"}, "top": {"eV_against_the_top_on_the_structures_mesh": 0.0, "parting_Ta1–N15_Å": 2.56, "forming_N15–H20_Å": 1.25, "bonded": "Ta to 1 N and 4 Ta; N to 1 Ta (×2)"}, "after": {"eV_against_the_top_on_the_structures_mesh": -0.39, "parting_Ta1–N15_Å": 3.43, "forming_N15–H20_Å": 1.04, "bonded": "Ta to 1 N and 4 Ta; N to 1 Ta (×2)"}}, "at_the_top": {"bonds_to_the_slab_Å": {"Ta1–N(s)": [2.27], "Ta1–Ta(s)": [2.73, 2.79, 3.02, 3.02], "N15–Ta(s)": [2.27], "N17–Ta(s)": [2.21]}, "own_bonds_Å": {"C2–C6": 1.53, "C6–C7": 1.53, "C6–C11": 1.53, "Ta1–N15": 2.56, "C6–N15": 1.5, "Ta1–N17": 2.12, "Ta1–H20": 1.96, "N15–H20": 1.25}, "bader_charge_e": -0.15, "bader_charges_e": {"Ta1": 0.74, "C2": 0.01, "C6": 0.33, "C7": 0.02, "C11": 0.01, "N15": -1.1, "N17": -1.3}, "work_function_eV": {"clean": 4.28, "with_it": 3.07}, "d_band_centre_of_the_bonded_atoms_when_clean_eV": 0.9, "largest_move_of_a_slab_atom_Å": 0.26, "wavenumbers_cm-1": "1042i 48 53 69 93 114 149 157 163 186 217 240 288 299 349 361 368 450 464 467 529 567 633 722 760 765 880 899 915 932 996 1017 1090 1169 1189 1219 1305 1346 1350 1377 1411 1416 1426 1441 1449 1454 1460 1596 2834 2919 2930 2978 2987 2997 3000 3012 3028 3215 3282 3367", "structure_Å": "Ta1 0.00 0.00 1.14; C2 -0.40 -4.36 2.90; H3 -0.16 -4.75 3.91; H4 0.41 -4.64 2.21; H5 -1.33 -4.84 2.56; C6 -0.56 -2.84 2.96; C7 -1.69 -2.46 3.93; H8 -1.46 -2.81 4.94; H9 -2.64 -2.92 3.62; H10 -1.83 -1.37 3.96; C11 0.75 -2.18 3.37; H12 0.64 -1.08 3.42; H13 1.56 -2.42 2.67; H14 1.04 -2.51 4.38; N15 -0.95 -2.33 1.59; H16 -1.85 -2.77 1.34; N17 -0.12 2.05 1.70; H18 0.58 2.53 2.27; H19 -1.06 2.21 2.10; H20 -1.48 -1.20 1.59; Ta(s) 1.22 0.10 -1.29; Ta(s) -2.10 0.07 -0.70; Ta(s) -0.11 -2.53 -0.51; Ta(s) -0.05 2.57 -0.45; N(s) 1.49 -1.42 0.19"}}, "run_times": ["a search for a fragment's poses with the learned potential PET-MAD (115 atoms): 1,087 s on 16 vCPUs (AMD EPYC).", "a search for a step's saddles with the learned potential PET-MAD (116 atoms): 6,799 s on 16 vCPUs (Intel Xeon).", "rev-vdW-DF2 search for a saddle and its ends in our DFT code, with the learned potential PET-MAD choosing the steps (116 atoms): 1,458 s on 16 vCPUs (Intel Xeon).", "rev-vdW-DF2 relaxation of a slab in our DFT code (96 atoms): 72 s on 16 vCPUs (AMD EPYC).", "rev-vdW-DF2 single point on a slab in our DFT code, with a search for lower electronic states, 3 runs (96 to 116 atoms): 88 to 746 s each on 16 vCPUs (AMD EPYC, Intel Xeon).", "r²SCAN+rVV10 single point on a slab in our DFT code, with a search for lower electronic states, 2 runs (96 to 116 atoms): 280 to 457 s each on 16 vCPUs (AMD EPYC, Intel Xeon).", "optB88-vdW single point on a slab in our DFT code, with a search for lower electronic states, 2 runs (96 to 116 atoms): 127 to 214 s each on 16 vCPUs (Intel Xeon).", "RPBE single point on a slab in our DFT code, with a search for lower electronic states, 2 runs (96 to 116 atoms): 97 to 103 s each on 16 vCPUs (AMD EPYC, Intel Xeon).", "searches for saddles and their ends with a learned potential, and not DFT (116 atoms): 31 s on one shared H100.", "rev-vdW-DF2 force constants of an adsorbate by finite differences in our DFT code, 4 runs (116 atoms): 783 to 1,533 s each on 16 vCPUs (AMD EPYC, Intel Xeon)."]}